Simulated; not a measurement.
{"formula": "Y5Rh3", "space_group": "P-1", "property": "electric field gradients and quadrupole couplings", "method": {"name": "r²SCAN", "program": "dft", "known_error": "In our tests on 74 crystals, 83 quadrupole couplings of various elements lay typically 10% from the measured ones, and within 25% four times in five, though small ones can be far off."}, "notes": ["The gradients are for atoms at rest. Vzz is the tensor's principal value of largest size. A site's number counts its element's sites in the structure's order."], "caution": "The crystal's structure or ground state is in some doubt; see the notes after the results.", "structure": {"cell": {"a": 6.313, "b": 7.434, "c": 8.607, "alpha": 88.14, "beta": 78.84, "gamma": 78.89}, "sites": [["Y", "2i", 0.0019, 0.2011, 0.1545], ["Y", "2i", 0.1105, 0.3237, 0.74], ["Y", "2i", 0.2685, 0.9512, 0.4611], ["Y", "2i", 0.4056, 0.4051, 0.3178], ["Y", "2i", 0.4327, 0.7934, 0.06], ["Rh", "2i", 0.0419, 0.667, 0.5446], ["Rh", "2i", 0.2374, 0.5023, 0.0046], ["Rh", "2i", 0.3799, 0.9709, 0.7696]], "relaxed_in": "r²SCAN", "starting_structure": "a calculated one from the Alexandria database"}, "values": {"sites": {"Y1": {"Vzz_1e21_V_per_m2": -4.97, "asymmetry": 0.24}, "Y2": {"Vzz_1e21_V_per_m2": 4.71, "asymmetry": 0.35}, "Y3": {"Vzz_1e21_V_per_m2": -6.59, "asymmetry": 0.28}, "Y4": {"Vzz_1e21_V_per_m2": -4.86, "asymmetry": 0.46}, "Y5": {"Vzz_1e21_V_per_m2": -5.26, "asymmetry": 0.49}, "Rh1": {"Vzz_1e21_V_per_m2": 8.43, "asymmetry": 0.49, "Vzz_axis": "at 29° to its shortest bond (to Y)"}, "Rh2": {"Vzz_1e21_V_per_m2": 11.1, "asymmetry": 0.51, "Vzz_axis": "at 30° to its shortest bond (to Y)"}, "Rh3": {"Vzz_1e21_V_per_m2": -5.58, "asymmetry": 0.44, "Vzz_axis": "at 42° to its shortest bond (to Y)"}}}, "ground_state": {"method": "r²SCAN", "program": "dft", "energy_above_hull_meV_per_atom": 20, "magnetic_order": "none"}, "notes_on_the_results": {"notes": ["By Löwdin's projections, Rh1's d orbitals hold 8.51 electrons, and dxy + dx²−y² − (dxz + dyz)/2 − dz² is 0.00, with z along the axis of Vzz; Rh2's d orbitals hold 8.49 electrons, and dxy + dx²−y² − (dxz + dyz)/2 − dz² is −0.02, with z along the axis of Vzz; Rh3's d orbitals hold 8.50 electrons, and dxy + dx²−y² − (dxz + dyz)/2 − dz² is +0.02, with z along the axis of Vzz. These counts move charge from anions to cations, so they compare only between sites with like neighbours, and to about 0.03 electron. A positive imbalance makes Vzz more positive, but uneven p orbitals, which aren't counted, often outweigh it.", "At Y1, Y2, Y3, Y4 and Y5, a coarser mesh of k-points may change the gradient by up to a quarter, or by 0.04 × 10²¹ V/m² where it is small.", "The remaining notes are on the crystal's structure and ground state.", "The crystal lies 20 meV per atom above another structure of this formula, one built by analogy with a form of Y₅Ir₃, in space group P4/ncc."]}, "run_times": {"this_property": ["r²SCAN single point with electric field gradients, 2 runs (16 atoms): 41 s (240 k-points) and 78 s (540 k-points) on 16 vCPUs (Intel Xeon).", "r²SCAN single point (16 atoms, 240 k-points): 43 s on 16 vCPUs (Intel Xeon).", "Together these used 43 vCPU-minutes."]}}